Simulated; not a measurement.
{"formula": "CePaN2", "space_group": "R-3m", "property": "plasma frequency and Fermi velocity", "method": {"name": "r²SCAN", "program": "The DFT code and BoltzTraP2 26.3.1", "known_error": "In our tests on 28 metals, its plasma frequencies missed the measured ones by 13% in the median and were mostly too high, most of all in the magnets Fe and FeSn, at 1.7 and 2.6 times the measured."}, "notes": ["BoltzTraP2 interpolated the bands from 1162 irreducible k-points. The sums over the Fermi surface are at 300 K, without spin–orbit coupling, averaged over magnetic domains. The plasma frequency is Drude's, unscreened. All electrons are taken to have one mean free path λ, which isn't calculated. Correlations that make electrons heavier are left out.", "In reality an actinide's 5f bands are much changed by spin–orbit coupling and by correlation, which are left out, so these figures are only a rough guide wherever those bands reach the Fermi level.", "These are the figures of the magnetic order that is given, and can change much with that order.", "Where Ce's 4f states lie at the Fermi level, their correlation can make the real velocity and plasma frequency far lower.", "The remaining notes are on the crystal's structure and ground state.", "Few compounds of Pa have been made, so a missing competing phase is likelier than usual.", "r²SCAN leaves the 4f electron of trivalent Ce at the Fermi level, which can make an insulator a metal. A partly filled 4f shell has several states in r²SCAN, and a calculation can end in one that is up to 0.1 eV per atom above the lowest.", "DFT can miss strong correlation in the 5f bands of protactinium, so the real states at the Fermi level may be quite different.", "r²SCAN can give a metal moments that are too large, or that the real one lacks, and can choose the wrong order."], "structure": {"cell": {"a": 3.554, "c": 17.335}, "sites": [["Ce", "3a", 0, 0, 0], ["Pa", "3b", 0, 0, 0.5], ["N", "6c", 0, 0, 0.2391]], "relaxed_in": "r²SCAN", "starting_structure": "a calculated one, made by putting other elements into a structure from the Materials Project or the Crystallography Open Database and relaxing it with the learned potential PET-OMat"}, "values": {"plasma_frequency_eV": 3.11, "rms_fermi_velocity_1e5_m_per_s": 3.25, "resistivity_times_mean_free_path_1e-16_ohm_m2": 18.0, "lowest_plasma_frequency_eV": 3.07, "highest_plasma_frequency_eV": 3.19, "resistivity_times_mean_free_path_along_best_axis_1e-16_ohm_m2": 16.2, "resistivity_times_mean_free_path_along_worst_axis_1e-16_ohm_m2": 19.0}, "ground_state": {"method": "r²SCAN", "program": "dft", "energy_above_hull_meV_per_atom": 0, "magnetic_order": "antiferromagnetic"}, "notes_on_the_results": {"notes": ["The plasma frequency is 3.07 eV in the ab plane and 3.19 along c, with a root mean square of 3.11. On their own k-mesh, these sums have 0.55 states per eV and atom at the Fermi level.", "The resistivity times λ is 19.0 × 10⁻¹⁶ Ω m² in the ab plane and 16.2 along c, with a harmonic mean of 18.0."]}, "run_times": {"this_property": ["r²SCAN single point with band energies, 6 runs (8 atoms, 2,000 k-points, spin-polarised): from 65 s (bands at 480 k-points) to 2.0 min (bands at 581 k-points) on 16 vCPUs (Intel Xeon), summing to 9.2 min.", "BoltzTraP2, band interpolation and Boltzmann transport, 3 runs (8 atoms, 14 bands): from 5 s (174 irreducible k-points) to 9 s (1,162 irreducible k-points) on 4 vCPUs (Intel Xeon), summing to 20 s.", "Together these used 2.5 vCPU-hours."]}}